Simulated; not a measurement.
{"formula": "In2CrF6", "space_group": "P-1", "property": "magnetocrystalline anisotropy and orbital moments", "method": {"name": "r²SCAN with spin–orbit coupling, in the projected form, by second variation", "program": "dft", "known_error": "Our tests hardly cover such a crystal, and so don't give its error. r²SCAN has no unique form for spins that can tilt. On 60 random magnets with small cells, in the DFT code but with older PAW data and coarser k-meshes, the spin–orbit part in its multicollinear form, which we trust less, differed from the projected form's by a median of 21%, and had the other sign for 6. In the projected form, second variation came within 10% of self-consistent runs for 56 of the 58 of those that had both."}, "notes": ["Spin–orbit coupling is added to the collinear state by second variation. In r²SCAN the spin moments within atomic spheres are Cr ±3.09 μB. This calculation leaves out the U, so its moments and gap differ from the ground state's. Without spin–orbit coupling, and on a rough k-mesh, the gap is about 0.8 eV.", "None of the insulators with first-row d³ or high-spin d⁵ ions that we set against measurement had a measured anisotropy over 0.3 meV per magnetic atom. Where the calculated one was larger, PBE and r²SCAN have differed by as much as a factor of two or three.", "The anisotropy is for 0 K, and includes the dipolar energy. We haven't tested the orbital moments against measurements.", "The remaining notes are on the crystal's structure and ground state.", "In our tests on five chlorides and bromides, the gap in r²SCAN with a U was up to 1.5 eV too narrow. We have tested no fluoride, whose gap may be several eV too narrow.", "r²SCAN+U can choose the wrong magnetic order, or give one to a crystal that really has none."], "caution": "Some of these results are doubtful; see the notes after them.", "structure": {"cell": {"a": 5.263, "b": 5.101, "c": 5.265, "alpha": 102.16, "beta": 95.75, "gamma": 85.65}, "sites": [["In", "2i", 0.3381, 0.3259, 0.5509], ["Cr", "1a", 0, 0, 0], ["F", "2i", 0.0373, 0.7324, 0.6607], ["F", "2i", 0.1711, 0.2736, 0.8737], ["F", "2i", 0.3687, 0.9448, 0.2792]], "relaxed_in": "r²SCAN+U (U = 1 eV on Cr)", "starting_structure": "a calculated one from the Alexandria database"}, "values": {"anisotropy_constant_MJ_per_m3": 0.49, "anisotropy_energy_meV_per_magnetic_atom": 0.42, "easy_axis": "[1 −0.38 0.38]", "hard_axis": "[0.64 1 −0.64]", "direction_is_clear_of_the_known_error": null, "orbital_moments_μB": {"spins along [1 −0.38 0.38]": {"Cr": -0.035}, "spins along [−0.05 0.85 1]": {"Cr": -0.013}}}, "ground_state": {"method": "r²SCAN+U", "program": "dft", "energy_above_hull_meV_per_atom": 48, "magnetic_order": "antiferromagnetic"}, "notes_on_the_results": {"notes": ["In the calculated order, spins are opposed in all of the Cr–Cr pairs at 5.10 Å and in half at 5.26 Å. The real crystal's pattern can be another.", "These values may be far off, even in sign, since it is an insulator whose Cr has 4 of one spin's d orbitals, and none of the other's, over 80% full.", "The easiest direction comes out as [1 −0.38 0.38]. Spins along [−0.05 0.85 1] cost 0.42 meV per magnetic atom more, and along [0.64 1 −0.64], the hardest, 0.49. The barrier between the first two is K = 0.49 MJ/m³.", "In meV per magnetic atom, the energy along [−0.05 0.85 1] less that along [1 −0.38 0.38] is made of +0.41 from spin–orbit coupling in second variation and +0.01 from the dipolar fields between the atoms (without a sample's shape). Half the change in each element's spin–orbit energy is In +0.00, Cr +0.42, F −0.01. That splits what two elements cause together equally between them, and would add up to the first part if second order were exact.", "Orbital moments are means over a site's atoms, projected on orthogonalised (Löwdin) atomic orbitals, in second variation, and positive where parallel to the atom's spin.", "The dipolar part is summed over the spin density of the run without spin–orbit coupling. It leaves out each atom's field on itself, taking an atom to be all the points that lie nearest to it. With touching spheres as the atoms, it would be +0.03 meV per magnetic atom, in place of +0.01.", "In its projected form, r²SCAN sees the spin density only along the direction that is being tested, so a tilt of the spins away from that direction has no exchange field.", "The finest k-mesh has 480 points, with a smearing of 0.05 eV. The directions are compared by their free energies at that smearing. The PAW data and the cutoff, of 627 eV, are the defaults of the DFT code."]}, "run_times": {"this_property": ["r²SCAN single point, 2 runs (18 atoms, spin-polarised): 18 s (40 k-points) and 20 s (60 k-points) on 4 vCPUs (Intel Xeon).", "NumPy and SciPy, dipolar sum over the spin density: 9 s on 4 vCPUs (Intel Xeon).", "r²SCAN single point with force-theorem magnetic anisotropy, continued from the converged state (18 atoms, 60 k-points, 480-point k-mesh for the non-self-consistent bands, spin-polarised): 7.6 min on 4 vCPUs (Intel Xeon).", "Together these used 34 vCPU-minutes."]}}